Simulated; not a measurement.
{"formula": "(NH4)2Si(NH3)S3·2NH3", "space_group": "P-1", "property": "effective masses", "method": {"name": "r²SCAN+rVV10 without spin–orbit coupling or phonons, as the bare bands' conductivity masses, averaged over each edge's carriers at 300 K", "program": "The DFT code and BoltzTraP2 26.3.1"}, "notes": ["A carrier's mass is the harmonic mean over directions.", "The distance to the next band is the least at one k-point, among the states within 0.1 eV of the edge.", "A density-of-states mass gives the effective density of states at 300 K, and can lie under the conductivity mass where a band isn't parabolic.", "Coordinates of k are in the reciprocal axes of the conventional cell.", "The remaining notes are on the crystal's structure and ground state.", "In a crystal of molecules, the gap in r²SCAN+rVV10 was typically 35 to 45% narrower than by G₀W₀ in our tests."], "caution": "Some of these results are doubtful; see the notes after them.", "values": {"electron_mass_mₑ": 0.42, "electron_masses_by_direction_mₑ": {"at 21° from [110]": 0.36, "at 22° from [1−11]": 0.41, "at 6° from [1−1−1]": 0.49}, "electron_density_of_states_mass_mₑ": 0.41, "effective_density_of_conduction_states_at_300_K_per_cm3": 6.6e+18, "conduction_bottom_at": "Γ", "distance_to_the_next_conduction_band_eV": 0.76, "hole_mass_mₑ": 25, "hole_masses_by_direction_mₑ": {"at 24° from [01−1]": 17, "at 15° from [011]": 28, "at 8° from a": 38}, "hole_density_of_states_mass_mₑ": 12, "effective_density_of_valence_states_at_300_K_per_cm3": 9.8e+20, "valence_top_at": "zone-boundary point k = (0.5, 0, 0)", "distance_to_the_next_valence_band_eV": 0.0}, "structure": {"cell": {"a": 6.245, "b": 6.503, "c": 12.783, "alpha": 97.37, "beta": 90.96, "gamma": 93.97}, "sites": [["Si", "2i", 0.1155, 0.1797, 0.1955], ["N", "2i", 0.1575, 0.6567, 0.445], ["N", "2i", 0.233, 0.39, 0.8935], ["N", "2i", 0.2694, 0.9729, 0.12], ["N", "2i", 0.3416, 0.1487, 0.6224], ["N", "2i", 0.37, 0.5935, 0.6334], ["H", "2i", 0.0167, 0.6955, 0.4784], ["H", "2i", 0.0951, 0.4518, 0.8689], ["H", "2i", 0.1939, 0.7657, 0.3963], ["H", "2i", 0.1308, 0.5171, 0.3988], ["H", "2i", 0.226, 0.2304, 0.8691], ["H", "2i", 0.2354, 0.9504, 0.0392], ["H", "2i", 0.2395, 0.8321, 0.1473], ["H", "2i", 0.2063, 0.072, 0.6461], ["H", "2i", 0.2397, 0.4127, 0.9759], ["H", "2i", 0.2989, 0.6239, 0.5614], ["H", "2i", 0.2932, 0.6697, 0.6958], ["H", "2i", 0.341, 0.1137, 0.5424], ["H", "2i", 0.3624, 0.4321, 0.6371], ["H", "2i", 0.368, 0.4639, 0.866], ["H", "2i", 0.4312, 0.0127, 0.1314], ["H", "2i", 0.4723, 0.3448, 0.3614], ["H", "2i", 0.4694, 0.0805, 0.6502], ["S", "2i", 0.1668, 0.1299, 0.3499], ["S", "2i", 0.2015, 0.8868, 0.8614], ["S", "2i", 0.2555, 0.4581, 0.1523]], "relaxed_in": "r²SCAN+rVV10", "starting_structure": "a measured one from the Crystallography Open Database"}, "ground_state": {"method": "r²SCAN+rVV10", "program": "dft", "energy_above_hull_meV_per_atom": 0, "magnetic_order": "none"}, "notes_on_the_results": {"on_the_method": {"known_error": "We have no test on crystals of molecules or on bands as narrow as its holes', whose masses depend strongly on the functional, and whose real carriers often hop as small polarons."}}, "run_times": {"this_property": ["r²SCAN+rVV10 single point with band energies, 6 runs (52 atoms, 24 k-points): from 8 s (bands at 7 k-points) to 47 s (bands at 320 k-points) on 16 vCPUs (AMD EPYC), summing to 2.2 min.", "BoltzTraP2, band interpolation and Boltzmann transport (52 atoms, 6 bands, 424 irreducible k-points): 28 s on 4 vCPUs (AMD EPYC).", "Together these used 37 vCPU-minutes."]}}